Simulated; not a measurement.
{"formula": "Rb2TiSi3O9", "space_group": "P6_3/m", "property": "surface energy and band edges", "of": {"face": "(1 1 -2 0)", "termination": "O, with Si at 0.18 Å, O at 0.32 Å, Si at 0.54 Å, 2 O at 0.74 Å and 2 O at 1.35 Å beneath it as cut"}, "method": {"name": "r²SCAN on a slab", "program": "dft"}, "notes": ["The cut isn't flat, but goes round some atoms.", "The cut breaks 20.1 Rb–O (2.94 to 3.44 Å) and 6.7 Si–O (1.65 to 1.66 Å) bonds per nm², for the two new faces together.", "The slab is bare and stoichiometric. A learned potential (PET-OMat) chose its cut and starting positions, from which r²SCAN relaxed it, with its middle held.", "The remaining notes are on the crystal's structure and ground state.", "In a wide-gap oxide of Ti, V, Nb, Ta, Mo or W, the gap in r²SCAN is typically 0 to 15% below the measured edge of absorption, by our tests."], "caution": "Some of these results are doubtful; see the notes after them.", "values": {"surface_energy_J_per_m2": null, "ionisation_energy_eV": null, "electron_affinity_eV": null}, "structure": {"cell": {"a": 6.905, "c": 9.99}, "sites": [["Rb", "4f", "1/3", "2/3", 0.0586], ["Ti", "2b", 0, 0, 0], ["Si", "6h", 0.3783, 0.1371, 0.25], ["O", "6h", 0.4962, 0.4117, 0.25], ["O", "12i", 0.0344, 0.788, 0.613]], "relaxed_in": "r²SCAN", "starting_structure": "a measured one from the Crystallography Open Database", "slab": {"atoms": 150, "thickness_A": 17.3, "surface_cell": {"a": 9.99, "b": 11.96, "gamma": 90.0}}}, "ground_state": {"method": "r²SCAN", "program": "dft", "energy_above_hull_meV_per_atom": 0, "magnetic_order": "none"}, "notes_on_the_results": {"notes": ["More than 3.5 Å below the face, neighbouring atoms move 0.8 Å against each other as the slab relaxes, so it may no longer be a piece of this crystal. So its figures are unreliable, and none is given as a value."], "on_the_method": {"known_error": "None applies, since it gives no value."}}, "run_times": {"this_property": ["The learned potential PET-OMat, first guess at the structure, which DFT may not use (30 atoms): 20 s on 4 vCPUs (AMD EPYC).", "The learned potential PET-OMat, screening and relaxations of candidate slabs, 5 runs: from 3.3 min (at most 128 atoms, 1 face) to 15 min (at most 128 atoms, 9 faces) on 16 vCPUs, summing to 41 min.", "r²SCAN relaxation in a fixed cell (60 atoms, 6 k-points, cell with vacuum, 6 steps): 52 s on 4 vCPUs (Intel Xeon 6975P-C).", "r²SCAN relaxation in a fixed cell, 7 runs (cell with vacuum): from 46 s (90 atoms, 4 k-points, 8 steps) to 5.9 min (90 atoms, 6 k-points, 24 steps) on 16 vCPUs, summing to 17 min.", "r²SCAN single point, 7 runs: from 25 s (30 atoms, 30 k-points) to 82 s (60 atoms, 20 k-points) on 4 vCPUs, summing to 4.5 min.", "r²SCAN single point, 15 runs: from 11 s (60 atoms, 4 k-points, cell with vacuum) to 11 min (180 atoms, 20 k-points, cell with vacuum) on 16 vCPUs, summing to 35 min.", "r²SCAN single point with band energies, 4 runs (cell with vacuum): from 69 s (90 atoms, 9 k-points, bands at 14 k-points) to 4.9 min (150 atoms, 6 k-points, bands at 12 k-points) on 16 vCPUs, summing to 11 min.", "r²SCAN single point with band energies, 2 runs (30 atoms, bands at 1 k-point): 19 s (18 k-points) and 20 s (3×3×3 k-mesh) on 4 vCPUs (Intel Xeon).", "HSE06 single point with band energies (30 atoms, 18 k-points, bands at 1 k-point): 38 s on 16 vCPUs (Intel Xeon).", "HSE06 single point, 2 runs (cell with vacuum): 44 s (60 atoms, 4 k-points) and 2.7 min (90 atoms, 2 k-points) on 16 vCPUs.", "Together these used 29 vCPU-hours.", "These runs were for 6 cuts of its faces together."]}}